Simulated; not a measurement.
{"formula": "Ca3La3Pt4", "space_group": "Amm2", "property": "Bader charges", "method": {"name": "r²SCAN, with Bader's analysis of the density", "program": "our DFT code", "known_error": "In our tests on over 100 crystals, our DFT code's and VASP's mean charges of an element differed by 0.01 e in the median, and by about 0.3 e at most, in perchlorates, where our DFT code's match a calculation with all the electrons."}, "notes": ["Sites are numbered by element in the order of the structure's list, and are given only where an element's atoms differ by 0.05 e or more.", "A Bader charge is not an oxidation state: in a salt it's usually smaller, and in an alloy it also counts how the atoms share the space.", "Our own script averages the atoms' charges, and gives any maximum of the density on a bond between two like atoms of a non-metal or metalloid to those atoms.", "Electrons between the atoms, as in an electride, count as an atom's unless the density has a maximum there.", "The values leave out spin–orbit coupling."], "structure": {"cell": {"a": 4.107, "b": 11.192, "c": 11.396}, "sites": [["Ca", "2a", 0, 0, 0], ["Ca", "4e", 0.5, 0.2435, 0.0879], ["La", "2a", 0, 0, 0.6852], ["La", "4d", 0, 0.159, 0.3395], ["Pt", "2b", 0.5, 0, 0.2064], ["Pt", "2b", 0.5, 0, 0.4823], ["Pt", "4e", 0.5, 0.1399, 0.835]], "relaxed_in": "r²SCAN", "starting_structure": "a calculated one from the Alexandria database"}, "values": {"mean_charges_e": {"Ca": 1.17, "La": 1.38, "Pt": -1.85}, "charges_of_unlike_sites_e": {"Ca1": 1.34, "Ca2": 1.09, "Pt1": -1.88, "Pt2": -1.81, "Pt3": -1.86}, "mean_basin_volumes_Å3": {"Ca": 17.0, "La": 23.7, "Pt": 34.1}, "electrons_outside_the_atoms_per_formula_unit": 0.23}, "ground_state": {"method": "r²SCAN", "program": "our DFT code", "energy_above_hull_meV_per_atom": 34, "magnetic_order": "none"}, "notes_on_the_results": {"notes": ["The density has maxima away from the nuclei, whose 0.23 electrons per formula unit belong to no atom."]}, "run_times": {"this_property": ["Our DFT code, r²SCAN single point with Bader charges (10 atoms, 350 k-points): 65 s on 4 vCPUs (AMD EPYC)."]}}